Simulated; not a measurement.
{"formula": "PdCuZn6", "space_group": "C2/m", "property": "optical response and colour of a metal", "method": {"name": "r²SCAN", "program": "dft", "known_error": "In our tests on 21 metals, its reflectance near 633 nm missed the measured one by 4 percentage points in the median, but by 19 to 28 in copper, TiN and AuAl₂, and in an earlier test by 38 in VN."}, "notes": ["The spectrum is that of independent particles, without local fields or spin–orbit coupling. The free electrons' damping isn't calculated, but taken as 0.1 eV. The transitions between bands are smeared by 0.1 eV, and their lifetimes, which would smooth peaks and dips, are left out.", "A reflectance is a flat surface's at normal incidence, and the colour is that of its mirror reflection in daylight. They and ε are means over polarisations. The film is free-standing and has that mean ε, and the sunlight is AM1.5G. The sphere is far smaller than the wavelength, and a value for a range is a mean over photon energy.", "The lowest plasmon is taken as the first energy at which ε₁ rises through zero with an ε₂ under 2, or under 5 if that zero is sharp. The strongest peak of energy loss can lie far higher. Over 8 eV ε₁ often grazes zero, so the plasmon can be many eV wide, and another zero could have counted. Its energy hasn't been tested against measurement."], "structure": {"cell": {"a": 11.8, "b": 4.321, "c": 4.703, "beta": 112.56}, "sites": [["Pd", "2a", 0, 0, 0], ["Cu", "2d", 0, 0.5, 0.5], ["Zn", "4i", 0.1209, 0, 0.5886], ["Zn", "4i", 0.2522, 0, 0.1767], ["Zn", "4i", 0.3722, 0, 0.8083]], "relaxed_in": "r²SCAN", "starting_structure": "a calculated one from the Alexandria database"}, "values": {"unscreened_plasma_energy_of_free_electrons_eV": 7.54, "least_unscreened_plasma_energy_over_polarisations_eV": 6.73, "polarisation_of_plasmon_and_onset": "in the direction in which the crystal conducts best", "lowest_plasmon_eV": 12.88, "interband_onset_eV": null, "reflectance_percent": {"450 nm": 59, "550 nm": 65, "633 nm": 72, "650 nm": 73}, "permittivity_at_633_nm": {"ε1": -14, "ε2": 19}, "interband_ε2": {"0.5 eV": 46, "0.75 eV": 33, "1 eV": 32, "1.25 eV": 32, "1.5 eV": 26, "2 eV": 18, "3 eV": 13, "5 eV": 5.4}, "plasmonic_quality_−ε1/ε2_at_633_nm": 0.74, "colour_CIELAB": {"L*": 85, "a*": 3, "b*": 6, "C*": 7}, "sunlight_absorbed_by_an_opaque_piece_percent": 27, "daylight_through_a_10_nm_film_percent": 23, "width_of_hyperbolic_range_eV": 0.0, "absorption_of_a_small_sphere_in_water_um2_per_um3": {"400 to 700 nm": 15, "700 to 1350 nm": 3.0}, "mean_interband_ε2_from_800_to_2500_nm": 33}, "ground_state": {"method": "r²SCAN", "program": "dft", "energy_above_hull_meV_per_atom": 72, "magnetic_order": "none"}, "notes_on_the_results": {"notes": ["The free electrons' plasma energy is 7.54 eV (8.3 along b, 7.5 nearly perpendicular to the bc plane and 6.7 at 4° from c). The plasmon is given for light polarised in the direction in which the crystal conducts best. With the transitions between bands, the lowest plasmon lies at 12.88 eV, where that polarisation's ε₁ rises through zero and ε₂, with the free electrons' part, is 1.2.", "For light polarised in the direction in which the crystal conducts best, the ε₂ of the transitions between bands is already over 1 at 0.3 eV, the lowest energy that is looked at, so no onset is given. A clear window, in which it stays under 1 just above the plasmon, is looked for only where the plasmon lies under 5 eV.", "At 633 nm, depending on the polarisation, the reflectance runs from 68 to 76%, a contrast of 7 points by the unrounded values.", "The absorption of a small sphere of it in water has no strong, clear peak between 0.5 and 5 eV, but rises to 90 μm² per μm³ by 5 eV. The sphere's plasmon needs ε₁ near −3.5 and a small ε₂."]}, "run_times": {"this_property": ["r²SCAN single point with independent-particle optics (8 atoms, 576 k-points, 96 bands, k·p interpolation between the k-points): 2.4 min on 4 vCPUs (AMD EPYC)."]}}